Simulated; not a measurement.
{"formula": "Y4NiZn", "space_group": "F-43m", "property": "orbital make-up of the electronic states", "method": {"name": "r²SCAN, with Löwdin's projections of the states", "program": "our DFT code", "known_error": "In our tests on 61 crystals, our DFT code and VASP agreed within 0.05 eV on a centre and 1 point on a share nine times in ten, but another choice of orbitals often changes a share by 10 to 60% of itself, and typically moves a centre by 0.1 eV, or by 0.3 for an early metal's d and 0.7 for a metal's p."}, "notes": ["Our DFT code projects the states on free atoms' orbitals, made orthogonal by Löwdin's method, and our own script averages over energy, so counts and shares are approximate.", "A shell's centre is the mean energy of the middle 80% of its filled states, over all its element's atoms, and its marks are the means around their 10% and 90% points. Its count includes its share of the bonds, so a formally empty shell has one too.", "In our tests against measurement (in arXiv:1505.05245 and arXiv:2007.11150), r²SCAN put the d states of Zn and Cd 1.6 to 3.2 eV too high.", "Energies are from the Fermi level, and states are counted down to −12 eV, or −17 for Y 4d and Zn 3d. A shell may have gaps between its marks, so its centre is a mean and needn't be a level. Weight in a distant band can pull a mark far out, and the centre too.", "Densities of states are of both spins, and are converged to about 5%, except beside narrow peaks and in dips. Those at the Fermi level are averaged over about 0.1 eV, so beside a steep edge they take in its tail.", "The rest of the states lies in shells that aren't named, such as most elements' outer s, or in no orbital, as between the atoms. Most metals' empty p shells aren't projected on, so their neighbours' counts and shares take in part of that weight.", "The d shell of Y is wide enough to take in part of the neighbours' states, so its weight in the filled states and at the Fermi level can be too high."], "values": {"filled_shells": {"Y 4d": {"electrons_per_atom": 2.2, "centre_eV": -1.35, "lower_mark_eV": -3.2, "upper_mark_eV": -0.2}, "Ni 3d": {"electrons_per_atom": 8.9, "centre_eV": -2.12, "lower_mark_eV": -2.5, "upper_mark_eV": -1.6}, "Zn 3d": {"electrons_per_atom": 10.0, "centre_eV": -6.95, "lower_mark_eV": -7.2, "upper_mark_eV": -6.8}}, "states_at_the_fermi_level_per_eV_per_atom": 0.84, "mean_states_per_eV_per_atom_in_ranges_from_the_fermi_level": {"−1.5 to 0 eV": 0.78, "−0.3 to 0 eV": 0.87, "0 to 0.3 eV": 1.0, "0 to 1.5 eV": 1.02}, "shares_at_the_fermi_level_percent": {"Y 4d": 68, "Ni 3d": 6, "the rest": 27}, "states_at_the_fermi_level_per_eV_per_atom_of_its_element": {"Y 4d": 0.85, "Ni 3d": 0.29, "Zn 3d": 0.013}}, "structure": {"cell": {"a": 13.332}, "sites": [["Y", "16e", 0.1025, 0.1025, 0.1025], ["Y", "24f", 0.3136, 0, 0], ["Y", "24g", 0.5589, 0.25, 0.25], ["Ni", "16e", 0.8932, 0.8932, 0.8932], ["Zn", "16e", 0.3269, 0.3269, 0.3269]], "relaxed_in": "r²SCAN", "starting_structure": "a calculated one from the Alexandria database"}, "ground_state": {"method": "r²SCAN", "program": "our DFT code", "energy_above_hull_meV_per_atom": 18, "magnetic_order": "none"}, "notes_on_the_results": {"notes": ["Within 1.5 eV of the Fermi level the density of states, per eV and atom and averaged over about 0.1 eV, is highest (1.43) at +0.95 eV. It stays above half of that from +0.48 to +1.18 eV. Within 1.5 eV of the Fermi level it is lowest (0.40) at −1.30 eV."]}, "run_times": {"this_property": ["Our DFT code, r²SCAN single point with density of states (24 atoms, 5×5×5 k-mesh, 9×9×9 k-mesh for the density of states): 58 s on 16 vCPUs (AMD EPYC)."]}}